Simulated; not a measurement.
{"material": "Pm-3m SrMg(110) on I4₁md TaP(101)", "family": "joints between two conductors", "design": {"substrate": "TaP", "film": "SrMg", "fit": 1}, "method": "One abrupt interface between two stoichiometric slabs in vacuum, at 0 K, with the film strained to the substrate. Indices are on the axes of each space group's standard setting. Each crystal was relaxed beforehand in r²SCAN+rVV10 in VASP. The learned potential PET-MAD ranked its faces and endings, and with D3 chose the arrangement, and but for magnetic metals and some other magnets set the film's thinning and inner displacements and each slab's far face, which DFT holds as they are. r²SCAN+rVV10 in our DFT code (PAW, 480 eV, dipole correction) relaxed up to 6 Å on each side of the interface, and the same atoms of each slab alone, for up to three pairs of endings. The values are those of the pair with the highest work of separation less the cost of its two cuts, which is the potential's less what the bare slabs gain in DFT.", "check_against_measurements": {"summary": "The works were compared with published values for 30 pairs. The 6 pairs of solid elements, whose values rest on estimated surface energies, were 0.27 J/m² off (root mean square), but the 24 of a metal on a carbide, nitride or boride, mostly measured as liquid drops and then raised by 28% (the median by which the solid metals' calculated surface energies exceed their liquids' measured surface tensions), were 1.3 J/m² too high on average, and their differences hardly beat predicting none (1.15 against 1.26 J/m²). The work functions of 41 faces, nearly all of elements, were 0.31 eV off, and 0.11 eV too low on average. Works between other compounds, and the distance, are unchecked. About a fifth of the library was added after this comparison: most of its magnets, ordered alloys and semimetals, every crystal of over 24 atoms, and those with Pr, Nd or a noble gas.", "properties": {"work of separation": {"bar": "missed, with an error in a change of 1.18 J/m², against a bar of 0.45 and 1.44 for predicting no change", "least_change_taken_as_resolved": "1.45 J/m²"}, "contact potential": {"bar": "missed, with an error in a change of 0.41 eV, against a bar of 0.30 and 0.82 for predicting no change", "least_change_taken_as_resolved": "0.45 eV"}}}, "warnings": ["Nothing tests how far the two crystals would react in time, or whether this interface could be grown. Other faces, endings or oxygen contents can give very different values."], "caution": "Some of these results are doubtful; see the notes after them.", "substrate": {"formula": "TaP", "space_group": "I4_1md", "lattice_lengths_A": [3.318, 3.318, 11.35], "face": "(101)", "cells_in_the_ending": 1, "outer_planes_before_relaxing": "P, P at 0.8 Å, Ta at 1.3 Å, Ta at 2.1 Å", "on_the_relaxed_bare_face": "each element's outermost atom lies at a depth of 0.0 Å for P and 1.3 Å for Ta", "bare_work_function_eV": 5.6}, "film": {"formula": "SrMg", "space_group": "Pm-3m", "lattice_lengths_A": [4.179, 4.179, 4.179], "face": "(110)", "cells_in_the_ending": 1, "outer_planes_before_relaxing": "SrMg, SrMg at 3.0 Å", "on_the_relaxed_bare_face": "each element's outermost atom lies at a depth of 0.0 Å for Sr and 0.3 Å for Mg", "note": "The lattice lengths are the unstrained crystal's, and the bare levels the strained film's.", "bare_work_function_eV": 2.98}, "fit": "4 cells of SrMg(110) on 5 of TaP(101), with [1-1-2] along [1-5-1], in 98.1 Å² and 112 atoms; the film is strained by +0.0% and −0.8% in the plane and +0.2% along its normal", "values": {"work_of_separation_J_per_m2": 2.69, "shortest_distance_across_A": 2.46, "contact_potential_eV": -2.62}, "standard_errors": {}, "definitions": {"work_of_separation_J_per_m2": "The energy to part the interface into two relaxed slabs, with the film still strained.", "shortest_distance_across_A": "The shortest distance between an atom of the substrate and one of the film.", "contact_potential_eV": "The film's work function less the substrate's, on the bare faces that join."}, "search": ["the learned potential PET-MAD, with D3's dispersion, relaxed 32 placings of 2 pairs of endings, and has a work of separation of 2.64 J/m² for this one", "TaP ends, before relaxing and in one cell of its face, in P, P at 0.8 Å, Ta at 1.3 Å, Ta at 2.1 Å", "SrMg ends, before relaxing and in one cell of its face, in SrMg, SrMg at 3.0 Å"], "other_endings": ["in the same DFT with TaP ending in P, Ta at 0.5 Å, Ta at 1.3 Å, P at 2.4 Å, which ranks 0.44 J/m² behind: contact potential −1.72 eV and work of separation 2.09 J/m², with a bare work function of 4.70 eV for TaP and Mg–P nearest across (its joined cell's furthest atom, of Mg, moved 0.61 Å)"], "bonding": "shortest distance across 2.46 Å (Mg–P, the film's atom first); contacts within 1.17 times their covalent radii and 0.7 Å of both atoms' shortest: Mg–P 12.2 per nm² at 2.46–2.89 Å, Sr–P 12.2 per nm² at 2.87–3.45 Å, Sr–Ta 4.1 per nm² at 3.38–3.49 Å", "structure": {"cell_A": [[-8.294, -5.912, 0.0], [8.294, -5.912, 0.0], [0.0, 0.0, 35.84]], "symbols": "Ta Ta P P Ta Ta P P Ta Ta P P Ta Ta P P Ta Ta P P Ta Ta P P Ta Ta P P Ta Ta P P Ta Ta P P Ta Ta P P Ta Ta P P Ta Ta P P Ta Ta P P Ta Ta P P Ta Ta P P Ta Ta P P Ta Ta P P Ta Ta P P Ta Ta P P Ta Ta P P Sr Mg Sr Mg Sr Mg Sr Mg Sr Mg Sr Mg Sr Mg Sr Mg Sr Mg Sr Mg Sr Mg Sr Mg Sr Mg Sr Mg Sr Mg Sr Mg", "substrate_atoms": 80, "positions_from_the_learned_potential_A": [[3.31, -5.98, 6.83], [-4.98, -3.67, 7.5], [4.98, -7.64, 7.78], [-3.32, -4.88, 8.9], [3.32, -7.22, 9.78], [-4.98, -4.47, 10.68], [-3.32, -2.63, 11.14], [-3.32, -5.89, 11.95], [3.32, -8.17, 13.01], [-4.97, -5.44, 13.79], [-3.31, -3.61, 14.36], [3.29, -6.8, 15.11], [3.32, -9.08, 16.22], [4.96, -6.3, 16.88], [-3.3, -4.51, 17.65], [3.38, -7.71, 18.26], [6.63, -5.98, 6.83], [-1.66, -3.67, 7.5], [0.0, -1.73, 7.78], [-0.0, -4.88, 8.9], [-1.66, -1.31, 9.78], [-1.66, -4.47, 10.68], [-0.0, -2.63, 11.14], [0.0, -5.89, 11.95], [-1.66, -2.26, 13.01], [-1.65, -5.44, 13.8], [0.0, -3.61, 14.37], [6.62, -6.8, 15.08], [-1.66, -3.14, 16.23], [-0.01, -0.35, 16.86], [-0.0, -4.47, 17.62], [-1.62, -1.66, 18.24], [-6.64, -5.98, 6.83], [1.66, -3.67, 7.5], [-4.98, -7.64, 7.78], [3.32, -4.88, 8.9], [1.66, -1.31, 9.78], [1.66, -4.47, 10.68], [3.32, -2.63, 11.14], [3.32, -5.89, 11.95], [1.66, -2.26, 13.01], [1.66, -5.43, 13.8], [3.31, -3.61, 14.37], [-6.64, -6.79, 15.08], [1.66, -3.12, 16.25], [-4.97, -6.27, 16.86], [3.32, -4.47, 17.62], [1.66, -1.56, 18.27], [-0.0, -5.98, 6.83], [-0.0, -9.58, 7.5], [1.66, -7.64, 7.78], [-6.64, -4.88, 8.9], [0.0, -7.22, 9.78], [0.0, -10.38, 10.68], [1.66, -8.54, 11.14], [-6.64, -5.89, 11.95], [0.0, -8.17, 13.01], [-0.0, -11.35, 13.79], [1.66, -9.53, 14.35], [0.02, -6.8, 15.11], [-0.0, -9.08, 16.22], [1.66, -6.32, 16.98], [1.66, -10.4, 17.68], [-0.05, -7.71, 18.25], [-3.32, -5.98, 6.83], [4.98, -3.67, 7.5], [-1.66, -7.64, 7.78], [6.64, -4.88, 8.9], [-3.32, -7.22, 9.78], [4.98, -4.47, 10.68], [-1.66, -8.54, 11.14], [6.64, -5.89, 11.95], [-3.32, -8.17, 13.01], [4.96, -5.44, 13.8], [-1.66, -9.53, 14.36], [-3.3, -6.8, 15.08], [-3.31, -9.06, 16.23], [-1.65, -6.3, 16.89], [-1.68, -10.43, 17.65], [-3.36, -7.57, 18.24], [-0.41, -2.92, 29.01], [-6.64, -5.88, 28.81], [7.88, -5.87, 26.0], [1.66, -2.91, 26.11], [-0.43, -2.9, 23.03], [-6.62, -5.78, 23.2], [8.09, -5.91, 20.17], [1.66, -3.66, 19.56], [3.73, -8.83, 29.01], [5.81, -5.88, 28.81], [3.73, -5.87, 26.0], [-2.49, -2.91, 26.11], [3.72, -8.75, 23.09], [5.92, -5.8, 23.16], [4.16, -5.75, 20.2], [-2.99, -3.01, 19.82], [3.73, -2.92, 29.01], [-2.49, -5.88, 28.81], [-4.56, -5.87, 26.0], [-2.49, -8.82, 26.11], [3.75, -2.9, 23.02], [-2.61, -5.79, 23.15], [-4.78, -5.88, 20.15], [-1.96, -8.91, 19.81], [-0.41, -8.83, 29.01], [1.66, -5.88, 28.81], [-0.41, -5.87, 26.0], [1.66, -8.82, 26.11], [-0.4, -8.76, 23.1], [1.67, -5.8, 22.81], [-0.82, -5.76, 20.22], [1.66, -8.63, 19.95]], "relaxed_positions_A": [[3.31, -5.98, 6.83], [-4.98, -3.67, 7.5], [4.98, -7.64, 7.78], [-3.32, -4.88, 8.9], [3.32, -7.22, 9.78], [-4.98, -4.47, 10.68], [-3.32, -2.63, 11.14], [-3.32, -5.89, 11.95], [3.32, -8.17, 13.01], [-4.97, -5.43, 13.8], [-3.31, -3.61, 14.37], [3.3, -6.81, 15.12], [3.32, -9.06, 16.24], [4.96, -6.28, 16.9], [-3.31, -4.53, 17.64], [3.36, -7.67, 18.29], [6.63, -5.98, 6.83], [-1.66, -3.67, 7.5], [0.0, -1.73, 7.78], [-0.0, -4.88, 8.9], [-1.66, -1.31, 9.78], [-1.66, -4.47, 10.68], [-0.0, -2.63, 11.14], [0.0, -5.89, 11.95], [-1.66, -2.26, 13.01], [-1.65, -5.43, 13.81], [0.0, -3.6, 14.38], [6.62, -6.81, 15.09], [-1.66, -3.12, 16.25], [-0.0, -0.34, 16.87], [0.0, -4.48, 17.63], [-1.61, -1.64, 18.27], [-6.64, -5.98, 6.83], [1.66, -3.67, 7.5], [-4.98, -7.64, 7.78], [3.32, -4.88, 8.9], [1.66, -1.31, 9.78], [1.66, -4.47, 10.68], [3.32, -2.63, 11.14], [3.32, -5.89, 11.95], [1.66, -2.26, 13.01], [1.66, -5.43, 13.81], [3.31, -3.6, 14.38], [-6.64, -6.8, 15.08], [1.66, -3.1, 16.26], [-4.98, -6.25, 16.87], [3.31, -4.48, 17.62], [1.66, -1.55, 18.29], [-0.0, -5.98, 6.83], [-0.0, -9.58, 7.5], [1.66, -7.64, 7.78], [-6.64, -4.88, 8.9], [0.0, -7.22, 9.78], [0.0, -10.38, 10.68], [1.66, -8.54, 11.14], [-6.64, -5.89, 11.95], [0.0, -8.17, 13.01], [-0.01, -11.34, 13.8], [1.66, -9.53, 14.36], [0.02, -6.81, 15.12], [0.0, -9.06, 16.24], [1.66, -6.29, 16.98], [1.66, -10.41, 17.69], [-0.04, -7.67, 18.29], [-3.32, -5.98, 6.83], [4.98, -3.67, 7.5], [-1.66, -7.64, 7.78], [6.64, -4.88, 8.9], [-3.32, -7.22, 9.78], [4.98, -4.47, 10.68], [-1.66, -8.54, 11.14], [6.64, -5.89, 11.95], [-3.32, -8.17, 13.01], [4.96, -5.43, 13.81], [-1.66, -9.52, 14.37], [-3.3, -6.81, 15.09], [-3.31, -9.03, 16.25], [-1.65, -6.28, 16.91], [-1.67, -10.44, 17.64], [-3.36, -7.55, 18.27], [-0.41, -2.88, 29.1], [-6.64, -5.83, 28.9], [7.88, -5.83, 26.09], [1.66, -2.87, 26.2], [-0.44, -2.9, 23.13], [-6.63, -5.8, 23.3], [8.1, -5.93, 20.23], [1.66, -3.66, 19.56], [3.73, -8.79, 29.1], [5.81, -5.83, 28.9], [3.73, -5.83, 26.09], [-2.49, -2.87, 26.2], [3.72, -8.78, 23.16], [5.91, -5.82, 23.26], [4.18, -5.75, 20.26], [-3.04, -3.01, 19.76], [3.73, -2.88, 29.1], [-2.49, -5.83, 28.9], [-4.56, -5.83, 26.09], [-2.49, -8.78, 26.2], [3.76, -2.9, 23.12], [-2.6, -5.82, 23.26], [-4.78, -5.92, 20.22], [-1.93, -8.92, 19.76], [-0.41, -8.79, 29.1], [1.66, -5.83, 28.9], [-0.41, -5.83, 26.09], [1.66, -8.78, 26.2], [-0.4, -8.78, 23.16], [1.66, -5.81, 22.86], [-0.86, -5.76, 20.27], [1.66, -8.61, 19.95]], "largest_force_eV_per_A": 0.017}, "notes_on_the_results": {"warnings": ["TaP has few states at its Fermi level, which its faces, strain or doping can therefore move, and it's calculated without spin–orbit coupling."]}, "run_times": ["structure search with the learned potential PET-MAD and D3 (112 atoms): 182 s on 16 vCPUs (AMD EPYC).", "r²SCAN+rVV10 relaxation of a slab in our DFT code, 3 runs (80 to 112 atoms): 55 to 140 s each on 16 vCPUs (AMD EPYC).", "r²SCAN+rVV10 single point of a slab in our DFT code, 2 runs (112 atoms): 334 to 421 s each on 60 vCPUs (Intel Xeon).", "r²SCAN+rVV10 single point of a slab in our DFT code, 2 runs (80 atoms): 141 to 144 s each on 16 vCPUs (AMD EPYC).", "r²SCAN+rVV10 relaxation of a slab in our DFT code (32 atoms): 38 s on 16 vCPUs (AMD EPYC).", "r²SCAN+rVV10 single point of a slab in our DFT code (32 atoms): 210 s on 16 vCPUs (Intel Xeon).", "r²SCAN+rVV10 relaxation of a slab in our DFT code (112 atoms): 652 s on 16 vCPUs (Intel Xeon)."]}